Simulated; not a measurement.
{"formula": "La2NiPtSi4", "space_group": "Amm2", "property": "plasma frequency and Fermi velocity", "method": {"name": "r²SCAN", "program": "The DFT code and BoltzTraP2 26.3.1", "known_error": "In our tests on 28 metals, its plasma frequencies missed the measured ones by 13% in the median and were mostly too high, most of all in the magnets Fe and FeSn, at 1.7 and 2.6 times the measured."}, "notes": ["BoltzTraP2 interpolated the bands from 4232 irreducible k-points. The sums over the Fermi surface are at 300 K, without spin–orbit coupling. The plasma frequency is Drude's, unscreened. All electrons are taken to have one mean free path λ, which isn't calculated. Correlations that make electrons heavier are left out."], "values": {"plasma_frequency_eV": 3.42, "rms_fermi_velocity_1e5_m_per_s": 4.04, "resistivity_times_mean_free_path_1e-16_ohm_m2": 18.8, "lowest_plasma_frequency_eV": 3.27, "highest_plasma_frequency_eV": 3.52, "resistivity_times_mean_free_path_along_best_axis_1e-16_ohm_m2": 16.6, "resistivity_times_mean_free_path_along_worst_axis_1e-16_ohm_m2": 20.8}, "structure": {"cell": {"a": 4.169, "b": 4.276, "c": 16.961}, "sites": [["La", "2a", 0, 0, 0], ["La", "2b", 0.5, 0, 0.2071], ["Ni", "2a", 0, 0, 0.3529], ["Pt", "2b", 0.5, 0, 0.8543], ["Si", "2a", 0, 0, 0.6401], ["Si", "2a", 0, 0, 0.7851], ["Si", "2b", 0.5, 0, 0.4213], ["Si", "2b", 0.5, 0, 0.5666]], "relaxed_in": "r²SCAN", "starting_structure": "a calculated one from the Open Quantum Materials Database"}, "ground_state": {"method": "r²SCAN", "program": "dft", "energy_above_hull_meV_per_atom": 85, "magnetic_order": "none"}, "notes_on_the_results": {"notes": ["The plasma frequency is 3.52 eV along a, 3.47 along c and 3.27 along b, with a root mean square of 3.42. On their own k-mesh, these sums have 0.52 states per eV and atom at the Fermi level.", "The resistivity times λ is 16.6 × 10⁻¹⁶ Ω m² along a, 19.5 along b and 20.8 along c, with a harmonic mean of 18.8."]}, "run_times": {"this_property": ["r²SCAN single point with band energies (8 atoms, 270 k-points, bands at 102 k-points): 37 s on 4 vCPUs (Intel Xeon).", "r²SCAN single point with band energies, 10 runs (8 atoms, 270 k-points): from 12 s (bands at 240 k-points) to 38 s (bands at 1,625 k-points) on 16 vCPUs, summing to 3.6 min.", "BoltzTraP2, band interpolation and Boltzmann transport, 4 runs (8 atoms, 5 bands): from 3 s (102 irreducible k-points) to 13 s (1,625 irreducible k-points) on 4 vCPUs (Intel Xeon), summing to 25 s.", "BoltzTraP2, band interpolation and Boltzmann transport (8 atoms, 5 bands, 4,232 irreducible k-points): 64 s on 32 vCPUs (AMD EPYC).", "Together these used 96 vCPU-minutes."]}}